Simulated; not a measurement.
{"material": "perovskite SrHfO₃ with 1 Mg for Sr in 8 formula units, stress-free", "wanted": "its permittivity, soft modes and gap, as a capacitor's dielectric", "series": ["perovskite SrMO₃ with 1 Mg for Sr in 8 formula units, stress-free: M changes", "perovskite SrHfO₃ with 1 M for Sr in 8 formula units, stress-free: M changes", "perovskite AHfO₃ with 1 Mg for A in 8 formula units, stress-free: A changes"], "method": "Plane-wave PAW DFT in VASP 6.6.1 (a patched build, r10), at 0 K and without spin, in a neutral periodic cell, Sr₇MgHf₈O₂₄. It has a cutoff of 600 eV, mostly the GW potentials, a correction for Pulay stress, and 8 k-points, moved a quarter of a step off Γ. The learned potential PET-MAD searched for distortions from 34 shaken starts, and PBEsol relaxed its lowest 2 minima and went on from the lowest. Each functional relaxed the atoms and the lattice itself, and went on downhill wherever a vibration at Γ was unstable, alone or with a strain, whose stiffness was taken from the learned potential. So only distortions with this cell's period were tried. Force constants are by central differences: along all 117 directions in PBEsol, and along the soft and polar ones (20 in r²SCAN+rVV10 and 18 in the LDA) in the others, with PBEsol's between the rest. Optical permittivities and Born charges are by perturbation theory, which VASP doesn't have for meta-GGAs. So each permittivity that is labelled r²SCAN+rVV10 has that functional's structure and forces, but PBEsol's optical part and Born charges on that structure. For fields of 1 MV/cm, the atoms are relaxed at fixed strain under the field's forces on their zero-field Born charges, with the symmetry that the field leaves. Gaps are on a finer mesh through Γ. A hybrid's is for the r²SCAN+rVV10 structure, as PBEsol's gap there plus the hybrid's change from it on a coarse mesh. The dielectric-dependent hybrid is PBE0 with its share of exact exchange set to 1 over PBEsol's mean optical permittivity there.", "definitions": "Permittivities are relative and at fixed strain, for one domain with classical ions at 0 K, and have no part from moving walls, hopping defects or carriers. a, b and c are the conventional axes of the ideal perovskite structure, as this cell deforms them. Where it shears them, values along a, b and c are along the three perpendicular directions that lie nearest to them. A mean is a third of the trace. A numerical range is for every force constant being 0.1 eV/Å² stiffer or softer, and a permittivity is given as over a value where a direction that carries a dipole is too flat to resolve. The permittivity between two fields is the change in electric displacement over the change in field, each applied to the relaxed cell. An axis's soft mode is the lowest transverse vibration that gives at least a tenth of the ions' permittivity along it, or else the one that gives most. Where several give about a tenth, a slight change in the forces can change which that is. A negative frequency is an imaginary one. A polar distortion is one that allows a polarisation which the ions on their ideal sites wouldn't, and may be only a dopant's off-centring. Shifts are from the nearest ideal sites, less the anions' mean shift. Their polarisation has no part from the electrons, and includes that of the atoms that move around a dopant or vacancy, which isn't ferroelectricity. Space groups hold within 0.012 Å, and coordinations are Hoppe's effective ones. A cell's framework is the bonds of the cations on Hf's sites, up to 1.3 times each one's mean length. The cell counts as its phase while it keeps most of the ideal framework's bonds, gains few others, and keeps roughly its shape, so it may be tilted, distorted, or rebuilt around a dopant.", "known_errors": ["Against measurements, where the first method is judged by marks that were set beforehand. In these checks alone, a cell with any polar distortion counts as having a 1/ε of 0, since none of the measured crystals is ferroelectric.", "1/ε of zirconates, hafnates, scandates and like perovskites at room temperature, in r²SCAN+rVV10, PBEsol and the LDA: 22 values are off by a mean 10%, 13% and 11%, or with signs −2.5%, −8% and −2.3% (mark 20%). That passes.", "1/ε between undoped oxides or their axes, in r²SCAN+rVV10, PBEsol and the LDA: 20 changes are off by 23%, 24% and 26% of their mean size (mark 50%); the sign is right in 20, 20 and 20 of 20 (mark 80%). That passes. Scored again afterwards, with each polar cell's own permittivity: 20 changes are off by 24%, 26% and 26% of their mean size; the sign is right in 20, 19 and 20 of 20.", "1/ε with doping or alloying, in rutile, perovskites and MgO, where Al in rutile has only a sign, in r²SCAN+rVV10, PBEsol and the LDA: 7 changes are off by 132%, 122% and 136% of their mean size (mark 50%); the sign is right in 8, 5 and 7 of 10 (mark 80%). That misses. Scored again afterwards, with each polar cell's own permittivity: 7 changes are off by 62%, 72% and 63% of their mean size; the sign is right in 8, 6 and 7 of 10.", "The permittivity in a field has no check against measurements for such oxides.", "Undoped oxides' soft modes at room temperature, in r²SCAN+rVV10, PBEsol and the LDA: 11 values are off by a mean 17%, 27% and 15%, or with signs −14%, −27% and −9% (mark 15%). That misses.", "Undoped oxides' lattice constants at room temperature, in r²SCAN+rVV10, PBEsol and the LDA: 12 values are off by a mean 0.2%, 0.3% and 1.2%, or with signs −0.2%, −0.3% and −1.2% (mark 0.5%). That passes.", "Undoped oxides' optical permittivity, which for the first method is PBEsol's on its structure, in r²SCAN+rVV10, PBEsol and the LDA: 7 values are off by a mean 15%, 16% and 15%, or with signs 15%, 16% and 15% (mark 10%). That misses.", "Undoped oxides' gaps, mostly optical ones, in HSE06, the dielectric-dependent hybrid, r²SCAN+rVV10, PBEsol and the LDA: 18 values are off by a mean 8%, 6%, 29%, 42% and 40%, or with signs −2.6%, 3.0%, −29%, −42% and −40% (mark 10%); 11 changes are off by 38%, 20%, 38%, 48% and 43% of their mean size (mark 50%); the sign is right in 10, 11, 10, 9 and 10 of 11 (mark 80%). That passes.", "A ferroelectric cell's permittivity is that of one frozen domain. So a dopant or strain that makes it more polar can lower it here, and yet raise it at room temperature, by bringing the Curie point nearer. No such permittivity has a check against measurements.", "A finer k-mesh moved a soft mode's force constant by up to 0.1 eV/Å² in rutile, anatase and SrTiO₃, which is about 3% of a permittivity of 100, and 30% of one of 1,000. Equivalent axes can differ by as much. Four cases were repeated whole on finer meshes, which moved their gaps by under 1%.", "In the first 63 repeats in Quantum ESPRESSO, with other potentials, PBEsol's 1/ε differed by a median 3%. Soft crystals differed more: KTaO₃'s permittivity was about 330 here and 2,500 there, and BaO's 109 and 75.", "A doped cell is one arrangement, and not an average over them. So the arrangement, and the cell's shape, can decide the sign of a change, and of a trend with the share.", "The learned potential slightly favours polar forms. Of the first 135 cells that were searched again from another seed, two ended lower, by 1 and 4 meV per formula unit. "], "static_permittivity_along_a_b_c": {"r²SCAN+rVV10": [25.4, 25.1, 25.2], "PBEsol": [27.2, 27.4, 26.9], "LDA": [25.5, 25.8, 25.2]}, "mean_static_permittivity": {"r²SCAN+rVV10": 25.2, "PBEsol": 27.2, "LDA": 25.5}, "principal_static_permittivities": {"r²SCAN+rVV10": [22.6, 25.1, 28.1], "PBEsol": [24.3, 27.4, 29.8], "LDA": [22.9, 25.8, 27.8]}, "optical_permittivity_along_a_b_c": {"PBEsol on the r²SCAN+rVV10 structure": [4.42, 4.38, 4.37], "PBEsol": [4.42, 4.38, 4.37], "LDA": [4.45, 4.39, 4.39]}, "along b (the most polarisable axis in PBEsol)": {"static_permittivity's_numerical_range": {"r²SCAN+rVV10": [24.6, 25.6], "PBEsol": [26.8, 28.1], "LDA": [25.2, 26.4]}, "permittivity_between_fields_of_±1_MV_per_cm": {"r²SCAN+rVV10": 25.0, "PBEsol": 27.5, "LDA": 25.8}, "polarisation_gained_in_each_field_uC_per_cm2": {"r²SCAN+rVV10": [2.12, 2.12], "PBEsol": [2.34, 2.34], "LDA": [2.19, 2.19]}, "energy_stored_in_each_field_J_per_cm3": {"r²SCAN+rVV10": [1.06, 1.06], "PBEsol": [1.17, 1.17], "LDA": [1.1, 1.1]}}, "soft_mode_along_a_b_c_per_cm": {"r²SCAN+rVV10": [255, 195, 187], "PBEsol": [90, 187, 183], "LDA": [94, 191, 189]}, "its_share_of_the_ions'_permittivity": {"r²SCAN+rVV10": [0.13, 0.22, 0.13], "PBEsol": [0.12, 0.25, 0.15], "LDA": [0.1, 0.25, 0.13]}, "the_cell's_lowest_and_highest_optical_vibration_per_cm": {"PBEsol": [69, 816]}, "gap_eV": {"r²SCAN+rVV10": 4.75, "PBEsol": 4.2, "LDA": 4.21, "HSE06": 5.83, "dielectric-dependent hybrid": 6.38}, "dielectric-dependent_hybrid's_share_of_exact_exchange": 0.228, "space_group": {"r²SCAN+rVV10": "Pm, with a polar distortion", "PBEsol": "Pm, with a polar distortion", "LDA": "Pm, with a polar distortion"}, "a_b_c_A": {"r²SCAN+rVV10": [4.058, 4.063, 4.06], "PBEsol": [4.056, 4.058, 4.06], "LDA": [4.022, 4.025, 4.026]}, "angles_deg": {"r²SCAN+rVV10": [90.0, 90.7, 90.0], "PBEsol": [90.0, 90.9, 90.0], "LDA": [90.0, 90.9, 90.0]}, "volume_per_formula_unit_A3": {"r²SCAN+rVV10": 66.94, "PBEsol": 66.82, "LDA": 65.15}, "mean_polar_shift_of_Hf_along_a_b_c_A": {"r²SCAN+rVV10": [-0.025, 0.0, 0.049], "PBEsol": [-0.026, 0.0, 0.052], "LDA": [-0.026, 0.0, 0.053]}, "polarisation_of_the_ions'_shifts_by_formal_charges_uC_per_cm2": {"r²SCAN+rVV10": 13.2, "PBEsol": 13.9, "LDA": 14.3}, "mean_angle_at_the_anions_that_join_octahedra_deg": {"r²SCAN+rVV10": 155.0, "PBEsol": 154.3, "LDA": 153.5}, "what_explains_them_in_r²SCAN+rVV10": {"by_element": {"Sr": {"mean_bond_A": 2.659, "shortest_bond_A": 2.472, "coordination": 8.0, "largest_shift_A": 0.23, "mean_PBEsol_born_charge_along_a_b_c_e": [2.49, 2.48, 2.51]}, "Mg": {"mean_bond_A": 2.064, "shortest_bond_A": 2.049, "coordination": 4.0, "largest_shift_A": 0.81, "mean_PBEsol_born_charge_along_a_b_c_e": [2.25, 2.19, 1.99]}, "Hf": {"mean_bond_A": 2.079, "shortest_bond_A": 2.032, "coordination": 6.0, "largest_shift_A": 0.1, "mean_PBEsol_born_charge_along_a_b_c_e": [5.73, 5.63, 5.58]}, "O": {"largest_shift_A": 0.75, "mean_PBEsol_born_charge_along_a_b_c_e": [-2.73, -2.69, -2.67]}}, "framework's_bonds": {"ideal": 48, "lost": 0, "new": 0}, "valence_edge": {"over_the_mean_potential_at_the_oxygen_cores_eV": 121.65, "elements'_shares": {"O": 0.95}}, "conduction_edge": {"over_the_mean_potential_at_the_oxygen_cores_eV": 126.39, "elements'_shares": {"Hf": 0.82, "Sr": 0.12, "O": 0.06}}}, "changes": {"from": "perovskite SrHfO₃, stress-free", "1000 over the mean static permittivity": {"r²SCAN+rVV10": 3.2, "PBEsol": 3.5, "LDA": 3.2, "methods_agree_on_the_sign": "yes"}, "the permittivity between fields of ±1 MV/cm along the most polarisable axis": {"r²SCAN+rVV10": -3.1, "PBEsol": -3.9, "LDA": -3.4, "methods_agree_on_the_sign": "yes"}, "the gap, in eV": {"r²SCAN+rVV10": -0.03, "PBEsol": 0.02, "LDA": 0.07, "HSE06": -0.03, "dielectric-dependent hybrid": -0.01, "methods_agree_on_the_sign": "no"}}, "r²SCAN+rVV10_structure": {"cell_A": [[8.116, 0.0, -0.053], [0.0, 8.126, 0.0], [-0.053, 0.0, 8.121]], "fractional_positions": {"Sr": "0.0165 0.0000 0.0020; 0.9932 0.5000 0.0144; 0.9925 0.5000 0.5197; 0.5110 0.0000 0.9908; 0.5144 0.0000 0.4811; 0.4880 0.5000 0.0177; 0.4748 0.5000 0.4990", "Mg": "0.9491 0.0000 0.5785", "Hf": "0.2495 0.2474 0.2511; 0.2456 0.2482 0.7460; 0.2495 0.7526 0.2511; 0.2456 0.7518 0.7460; 0.7579 0.2475 0.2548; 0.7455 0.2546 0.7533; 0.7579 0.7525 0.2548; 0.7455 0.7454 0.7533", "O": "0.2838 0.2096 0.9942; 0.0032 0.2374 0.1996; 0.2785 0.0000 0.2785; 0.2250 0.2967 0.4966; 0.9972 0.2949 0.7792; 0.1704 0.0000 0.7032; 0.2838 0.7904 0.9942; 0.0032 0.7626 0.1996; 0.2444 0.5000 0.2031; 0.2250 0.7033 0.4966; 0.9972 0.7051 0.7792; 0.2904 0.5000 0.7759; 0.7157 0.2877 0.9992; 0.5061 0.2720 0.2859; 0.7253 0.0000 0.2099; 0.8037 0.1925 0.5032; 0.4983 0.2035 0.7144; 0.7927 0.0000 0.7851; 0.7157 0.7123 0.9992; 0.5061 0.7280 0.2859; 0.7812 0.5000 0.2910; 0.8037 0.8075 0.5032; 0.4983 0.7965 0.7144; 0.7145 0.5000 0.6951"}}, "run_times": ["a search with the learned potential PET-MAD (40 atoms): 237 s on 16 vCPUs (AMD EPYC).", "PBEsol relaxation in VASP, 3 runs (40 atoms): 121 to 543 s each on 32 vCPUs (AMD EPYC, Intel Xeon).", "PBEsol forces on displaced atoms in VASP, 8 runs (40 atoms): 1,061 to 1,832 s each on 32 vCPUs (AMD EPYC, Intel Xeon).", "r²SCAN+rVV10 relaxation in VASP, 2 runs (40 atoms): 862 to 1,262 s each on 32 vCPUs (AMD EPYC).", "PBEsol permittivity and Born charges by perturbation theory in VASP, 2 runs (40 atoms): 1,332 to 2,247 s each on 32 vCPUs (AMD EPYC, Intel Xeon).", "r²SCAN+rVV10 forces on displaced atoms in VASP, 6 runs (40 atoms): 903 to 1,377 s each on 32 vCPUs (AMD EPYC, Intel Xeon).", "r²SCAN+rVV10 relaxation under constant forces in VASP (40 atoms): 831 s on 32 vCPUs (Intel Xeon).", "r²SCAN+rVV10 levels on a fine mesh in VASP (40 atoms): 794 s on 32 vCPUs (AMD EPYC).", "PBEsol relaxation under constant forces in VASP (40 atoms): 337 s on 32 vCPUs (AMD EPYC).", "PBEsol levels on a fine mesh in VASP, 2 runs (40 atoms): 442 to 615 s each on 32 vCPUs (AMD EPYC, Intel Xeon).", "LDA relaxation in VASP (40 atoms): 1,242 s on 32 vCPUs (AMD EPYC).", "LDA forces on displaced atoms in VASP, 3 runs (40 atoms): 232 to 1,048 s each on 32 vCPUs (AMD EPYC).", "LDA permittivity and Born charges by perturbation theory in VASP (40 atoms): 1,083 s on 32 vCPUs (AMD EPYC).", "LDA relaxation under constant forces in VASP (40 atoms): 236 s on 32 vCPUs (Intel Xeon).", "LDA levels on a fine mesh in VASP (40 atoms): 518 s on 32 vCPUs (AMD EPYC).", "HSE06 single point in VASP (40 atoms): 1,153 s on 32 vCPUs (AMD EPYC).", "dielectric-dependent hybrid single point in VASP (40 atoms): 1,619 s on 32 vCPUs (AMD EPYC)."]}